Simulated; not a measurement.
{"material": "amorphous Hf₄₇Ta₃₃Si₂₀ oxide", "family": "amorphous high-κ oxides", "design": {"base": "Hf", "second": "Ta", "second_percent": 33, "third": "Si", "third_percent": 20, "fourth": null, "fourth_percent": 0, "nitrogen": 0}, "nominal_atomic_percent": {"Hf": 14.85, "O": 68.4, "Si": 6.32, "Ta": 10.43}, "method": "One cell of this glass, which learned potentials quenched from the melt and DFT then relaxed. One cell's values scatter about the glass's. Springs kept the hot anions from pairing. So fast a quench leaves more disorder than a real glass has, and the composition may really crystallise or unmix. VASP then calculated the cells in r²SCAN+rVV10 at one k-point, without spin. A cell counts as relaxed if no force is over 0.15 eV/Å. A learned potential proposes how the ions follow a strain or a field, and directions in which it slides are pinned. That can leave one cell's modulus a fifth too high. The moduli are Voigt's averages, an upper bound. Neighbours are counted within 1.32 times the cation's usual distance to its three nearest anions, and their means are over the cations. The mean bond length averages each kind of bond's median. The formation energy is from the elements' crystals and molecules, whose runs had their own cutoff and k-meshes, with no correction. The electrons' responses are plain r²SCAN's. The spectrum is of independent electrons on a finer mesh, with the empty bands raised by HSE06's shift. Tauc's line is fitted where α is 30,000 to 200,000 per cm, and no gap is given where it ends well below the cells' lowest transitions. The index is at 633 nm, from ε∞ in a finite field, with that spectrum's dispersion.", "check_against_measurements": {"summary": "Against measurements on dense films and bulk glasses of oxides and oxynitrides, this method's mean error, and its root-mean-square error in a change, were: density 1% low and 5% (45 cases); Young's modulus 18% low and 21% (29 cases); index 1% high and 3% (34 cases); dielectric constant κ 3% low and 37% (76 cases); Tauc gap 13% low and 23% (31 cases, and 1 with no value). Over amorphous materials of all sorts, they were 1% high and 2% for 50 bond lengths, and 1% high and 13% for 53 coordination numbers. No formation energy or thermal conductivity was compared.", "properties": {"density": {"bar": "met", "least_change_taken_as_resolved": "12%"}, "Young's modulus": {"bar": "missed, with an error in a change of 21% (23% among films), against a bar of 11% and 64% for predicting no change", "least_change_taken_as_resolved": "26%"}, "refractive index": {"bar": "missed, with an error in a change of 4.1% among films, against a bar of 3.5% and 19% for predicting no change", "least_change_taken_as_resolved": "7%"}, "dielectric constant κ": {"bar": "missed, with an error in a change of 37% (45% among films), against a bar of 15% and 90% for predicting no change", "least_change_taken_as_resolved": "57%"}, "Tauc gap": {"bar": "missed, with an error in a change of 23%, against a bar of 9% and 39% for predicting no change", "least_change_taken_as_resolved": "26%"}, "mean bond length": {"bar": "missed, with an error in a change of 2.7% among films, against a bar of 2% and 22% for predicting no change", "least_change_taken_as_resolved": "4%"}, "mean coordination number": {"bar": "missed, with an error in a change of 13% (15% among films), against a bar of 10% and 69% for predicting no change", "least_change_taken_as_resolved": "17%"}}}, "atoms_in_the_cell": {"Hf": 14, "O": 70, "Si": 6, "Ta": 12}, "density_g_per_cm3": 7.406, "youngs_modulus_gpa": 106.183, "mean_coordination": 5.5, "mean_bond_length_angstrom": 1.97, "formation_energy_ev_per_atom": -3.297, "bulk_modulus_gpa": 82.974, "shear_modulus_gpa": 41.261, "failures": [], "structure_from_the_learned_potential": {"cubic_cell_side_angstrom": 11.06, "positions_angstrom": {"Hf": [[7.455, 3.316, 7.52], [10.96, 10.417, 0.204], [8.366, 0.14, 6.21], [5.77, 4.598, 2.495], [8.743, 4.992, 5.129], [6.258, 3.795, 10.628], [4.001, 6.797, 1.028], [7.693, 0.539, 0.458], [7.511, 6.582, 8.141], [9.4, 3.68, 1.864], [2.385, 8.521, 5.972], [7.379, 1.732, 3.602], [11.058, 10.266, 7.431], [6.037, 6.968, 4.644]], "O": [[5.057, 6.494, 2.778], [2.711, 1.874, 4.652], [1.869, 3.511, 10.809], [3.737, 0.334, 2.404], [2.085, 4.614, 4.63], [8.361, 2.595, 9.144], [0.772, 0.164, 9.146], [2.032, 10.266, 7.238], [6.366, 8.202, 8.889], [9.386, 10.337, 1.481], [1.798, 10.0, 4.543], [9.284, 6.795, 7.344], [6.378, 7.512, 6.652], [2.16, 2.728, 2.28], [0.469, 2.807, 5.906], [5.552, 1.085, 4.555], [7.352, 4.272, 1.178], [3.699, 0.101, 10.656], [9.637, 5.293, 0.662], [3.5, 8.701, 1.469], [0.329, 8.572, 6.169], [3.214, 1.699, 8.281], [4.376, 3.833, 3.911], [6.903, 10.925, 2.212], [7.7, 2.079, 5.923], [0.996, 10.066, 1.965], [0.467, 6.086, 9.73], [4.372, 8.882, 5.855], [10.516, 6.076, 5.015], [5.675, 7.555, 0.217], [7.028, 4.897, 9.129], [10.841, 8.769, 8.726], [8.188, 7.002, 4.838], [10.818, 2.754, 0.916], [6.572, 10.615, 6.914], [1.23, 4.464, 7.846], [6.396, 1.869, 10.861], [0.039, 4.206, 3.188], [4.831, 4.762, 0.638], [9.823, 9.071, 3.937], [10.813, 8.335, 0.085], [2.179, 7.624, 7.881], [0.154, 1.283, 3.445], [6.632, 8.783, 3.893], [10.55, 0.048, 5.609], [7.179, 9.824, 10.748], [8.193, 7.893, 1.862], [1.922, 9.426, 10.411], [3.749, 4.245, 8.956], [8.331, 0.05, 4.21], [7.279, 5.079, 6.594], [2.316, 5.994, 2.054], [8.653, 3.426, 3.815], [1.916, 7.294, 4.471], [2.843, 6.482, 10.332], [1.428, 0.888, 0.494], [9.582, 0.758, 10.463], [10.9, 2.563, 8.62], [4.349, 6.019, 5.424], [3.784, 3.604, 6.43], [6.889, 5.189, 4.025], [4.195, 9.882, 8.452], [9.44, 0.547, 7.906], [10.752, 6.919, 2.392], [8.188, 7.32, 10.282], [9.561, 4.027, 6.895], [8.946, 9.313, 6.641], [5.652, 2.742, 8.13], [8.419, 1.9, 1.843], [5.777, 2.507, 2.48]], "Si": [[6.841, 8.288, 10.481], [0.01, 3.523, 7.301], [4.085, 3.044, 7.905], [1.325, 2.464, 0.909], [3.646, 4.617, 5.172], [9.658, 1.647, 9.094]], "Ta": [[8.024, 9.524, 2.921], [4.244, 1.773, 3.526], [5.511, 9.187, 7.325], [0.192, 10.463, 3.882], [2.848, 10.37, 1.111], [2.017, 4.881, 9.583], [9.71, 7.771, 5.767], [9.587, 7.114, 0.852], [1.198, 7.823, 9.461], [1.058, 6.043, 3.396], [2.717, 0.003, 8.974], [1.119, 2.781, 4.11]]}}, "structure_relaxed_by_dft": {"cubic_cell_side_angstrom": 11.014, "positions_angstrom": {"Hf": [[7.457, 3.329, 7.505], [10.921, 10.371, 0.203], [8.334, 0.173, 6.187], [5.761, 4.565, 2.47], [8.711, 4.971, 5.091], [6.121, 3.758, 10.517], [3.968, 6.737, 1.051], [7.616, 0.546, 0.429], [7.474, 6.563, 8.107], [9.33, 3.659, 1.808], [2.4, 8.487, 5.928], [7.354, 1.715, 3.572], [10.999, 10.23, 7.405], [6.011, 6.949, 4.615]], "O": [[5.015, 6.452, 2.786], [2.7, 1.883, 4.68], [1.924, 3.476, 10.768], [3.714, 0.318, 2.441], [2.065, 4.599, 4.619], [8.335, 2.609, 9.159], [0.74, 0.16, 9.134], [2.018, 10.221, 7.217], [6.291, 8.15, 8.851], [9.321, 10.247, 1.454], [1.862, 10.01, 4.533], [9.25, 6.754, 7.306], [6.383, 7.512, 6.607], [2.163, 2.729, 2.293], [0.442, 2.784, 5.899], [5.556, 1.081, 4.578], [7.279, 4.214, 1.103], [3.697, 0.098, 10.633], [9.551, 5.269, 0.61], [3.473, 8.638, 1.485], [0.344, 8.583, 6.078], [3.192, 1.695, 8.256], [4.378, 3.826, 3.919], [6.863, 10.904, 2.208], [7.708, 2.111, 5.887], [0.983, 9.995, 1.971], [0.482, 6.029, 9.72], [4.376, 8.869, 5.804], [10.496, 6.052, 4.993], [5.648, 7.488, 0.237], [6.976, 4.871, 9.064], [10.796, 8.697, 8.651], [8.174, 6.973, 4.798], [10.785, 2.762, 0.882], [6.56, 10.607, 6.922], [1.276, 4.462, 7.795], [6.285, 1.839, 10.802], [0.012, 4.175, 3.17], [4.76, 4.734, 0.655], [9.766, 9.021, 3.919], [10.78, 8.293, 0.051], [2.164, 7.567, 7.82], [0.17, 1.249, 3.42], [6.586, 8.751, 3.861], [10.505, 0.065, 5.586], [7.114, 9.776, 10.704], [8.126, 7.826, 1.843], [1.915, 9.391, 10.368], [3.829, 4.199, 8.986], [8.299, 0.042, 4.193], [7.245, 5.068, 6.543], [2.272, 5.934, 2.014], [8.601, 3.419, 3.754], [1.901, 7.297, 4.406], [2.861, 6.47, 10.259], [1.432, 0.873, 0.52], [9.534, 0.74, 10.431], [10.88, 2.593, 8.631], [4.301, 6.037, 5.423], [3.779, 3.613, 6.434], [6.872, 5.181, 3.994], [4.168, 9.827, 8.433], [9.415, 0.596, 7.87], [10.685, 6.889, 2.359], [8.151, 7.304, 10.195], [9.527, 4.042, 6.904], [8.941, 9.3, 6.645], [5.662, 2.683, 8.098], [8.389, 1.877, 1.798], [5.745, 2.483, 2.473]], "Si": [[6.785, 8.239, 10.435], [0.027, 3.529, 7.289], [4.096, 3.013, 7.885], [1.339, 2.458, 0.911], [3.627, 4.614, 5.165], [9.636, 1.663, 9.089]], "Ta": [[7.996, 9.484, 2.895], [4.232, 1.766, 3.554], [5.498, 9.164, 7.292], [0.219, 10.392, 3.895], [2.842, 10.317, 1.137], [2.051, 4.853, 9.541], [9.671, 7.752, 5.745], [9.527, 7.088, 0.819], [1.201, 7.775, 9.422], [1.028, 6.011, 3.382], [2.703, 11.004, 8.957], [1.103, 2.767, 4.099]]}}, "run_times": ["melt and quench on the learned potential PET-MAD-S 1.6 (with VASP's single points, to correct its pressure), 6 runs (98 to 102 atoms): 5,703 to 10,495 s each on 4 vCPUs (AMD EPYC).", "r²SCAN+rVV10 relaxation in VASP, 6 runs (98 to 102 atoms): 268 to 1,080 s each on 16 vCPUs (AMD EPYC, Intel Xeon).", "r²SCAN response to a field in VASP, 4 runs (98 atoms): 1,268 to 2,433 s each on 16 vCPUs (AMD EPYC, Intel Xeon).", "r²SCAN+rVV10 force constants in VASP, 4 runs (98 atoms): 414 to 1,571 s each on 16 vCPUs (AMD EPYC, Intel Xeon).", "r²SCAN+rVV10 elastic constants in VASP, 6 runs (98 to 102 atoms): 882 to 2,108 s each on 16 vCPUs (AMD EPYC, Intel Xeon).", "HSE06 levels in VASP, 4 runs (98 atoms): 120 to 256 s each on 16 vCPUs (AMD EPYC, Intel Xeon).", "r²SCAN optical spectrum in VASP, 4 runs (98 atoms): 551 to 835 s each on 16 vCPUs (AMD EPYC)."]}